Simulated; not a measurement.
{"formula": "La2Pd", "space_group": "Pnma", "property": "electric field gradients and quadrupole couplings", "method": {"name": "r²SCAN", "program": "our DFT code", "known_error": "In our tests on 74 crystals, 83 quadrupole couplings of various elements lay typically 10% from the measured ones, and within 25% four times in five, though small ones can be far off."}, "notes": ["The gradients are for atoms at rest. Vzz is the tensor's principal value of largest size. A coupling is the size of eQVzz/h, for the isotope's tabulated quadrupole moment Q (Stone, IAEA, INDC(NDS)-0833, 2021). A site's number counts its element's sites in the structure's order.", "The gradient at Pd is what is left of large parts that cancel. In our repeats of gradients over 0.3 × 10²¹ V/m² that passed our other checks, our DFT code's and VASP's sizes differed by over a quarter at 3 of 36 sites of Pd and 12 of 55 of Pt."], "caution": "Some of these results are doubtful; see the notes after them.", "values": {"sites": {"La1": {"Vzz_1e21_V_per_m2": 3.52, "asymmetry": 0.19, "Vzz_axis": "towards a neighbouring Pd", "isotope": "139La", "quadrupole_coupling_size_MHz": 17.5, "highest_NQR_line_MHz": 3.74}, "La2": {"Vzz_1e21_V_per_m2": -7.67, "asymmetry": 0.04, "Vzz_axis": "at 59° to its shortest bond (to Pd)", "isotope": "139La", "quadrupole_coupling_size_MHz": 38.2, "highest_NQR_line_MHz": 8.18}, "Pd": {"Vzz_1e21_V_per_m2": 8.06, "asymmetry": 0.46, "isotope": "105Pd", "quadrupole_coupling_size_MHz": 129, "highest_NQR_line_MHz": 37.1}}}, "structure": {"cell": {"a": 7.345, "b": 5.237, "c": 9.126}, "sites": [["La", "4c", 0.0014, 0.25, 0.1671], ["La", "4c", 0.1438, 0.25, 0.5979], ["Pd", "4c", 0.2434, 0.25, 0.9225]], "relaxed_in": "r²SCAN", "starting_structure": "a calculated one from the Alexandria database"}, "ground_state": {"method": "r²SCAN", "program": "our DFT code", "energy_above_hull_meV_per_atom": 24, "magnetic_order": "none"}, "notes_on_the_results": {"notes": ["At Pd, a coarser mesh of k-points may change the gradient by up to a quarter, or by 0.04 × 10²¹ V/m² where it is small."]}, "run_times": {"this_property": ["Our DFT code, r²SCAN single point with electric field gradients (12 atoms, 540 k-points): 22 s on 16 vCPUs (AMD EPYC).", "Our DFT code, r²SCAN single point with electric field gradients (12 atoms, 240 k-points): 36 s on 4 vCPUs (AMD EPYC).", "Together these used 8.3 vCPU-minutes."]}}